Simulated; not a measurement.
{"formula": "MgSnF4", "space_group": "Cmc2_1", "property": "effective masses", "method": {"name": "r²SCAN without spin–orbit coupling or phonons, as the bare bands' conductivity masses, averaged over each edge's carriers at 300 K", "program": "The DFT code and BoltzTraP2 26.3.1", "known_error": "We have no test on bands as narrow as its holes', whose masses depend strongly on the functional, and whose real carriers often hop as small polarons, while in our tests the electrons' masses of 12 semiconductors were 8% off HSE06's."}, "notes": ["A carrier's mass is the harmonic mean over directions.", "The distance to the next band is the least at one k-point, among the states within 0.1 eV of the edge.", "Spin–orbit coupling on its heavy atoms can change the masses markedly.", "Coordinates of k are in the reciprocal axes of the conventional cell.", "The remaining notes are on the crystal's structure and ground state.", "The gap of a halide in r²SCAN is typically 25 to 35% too narrow, by our tests."], "caution": "The crystal's structure or ground state is in some doubt; see the notes after the results.", "structure": {"cell": {"a": 4.115, "b": 14.284, "c": 5.696}, "sites": [["Mg", "4a", 0, 0.0886, 0], ["Sn", "4a", 0, 0.3443, 0.0614], ["F", "4a", 0, 0.0132, 0.2747], ["F", "4a", 0, 0.1759, 0.7204], ["F", "4a", 0, 0.2059, 0.1893], ["F", "4a", 0, 0.3949, 0.4348]], "relaxed_in": "r²SCAN", "starting_structure": "a calculated one from the Alexandria database"}, "values": {"electron_mass_mₑ": 0.77, "electron_masses_by_direction_mₑ": {"along c": 0.56, "along b": 0.88, "along a": 1.0}, "electron_density_of_states_mass_mₑ": 1.3, "effective_density_of_conduction_states_at_300_K_per_cm3": 3.6e+19, "conduction_bottom_at": "near k = (0, 1, 0.43)", "distance_to_the_next_conduction_band_eV": 0.0, "hole_mass_mₑ": 4.9, "hole_masses_by_direction_mₑ": {"along c": 2.8, "along a": 5.7, "along b": 12}, "hole_density_of_states_mass_mₑ": 14, "effective_density_of_valence_states_at_300_K_per_cm3": 1.3e+21, "valence_top_at": "near k = (0.43, 0.94, 0.38)", "distance_to_the_next_valence_band_eV": 0.0}, "ground_state": {"method": "r²SCAN", "program": "dft", "energy_above_hull_meV_per_atom": 34, "magnetic_order": "none"}, "notes_on_the_results": {"notes": ["The remaining notes are on the crystal's structure and ground state.", "Another structure of this formula, one from Alexandria in space group P-1, lies 6 meV per atom below the crystal."]}, "run_times": {"this_property": ["r²SCAN single point with band energies, 2 runs (12 atoms, 48 k-points): 7 s (bands at 2 k-points) and 13 s (bands at 70 k-points) on 4 vCPUs (AMD EPYC).", "r²SCAN single point with band energies, 5 runs (12 atoms, 48 k-points): from 11 s (bands at 241 k-points) to 18 s (bands at 320 k-points) on 16 vCPUs (AMD EPYC), summing to 65 s.", "BoltzTraP2, band interpolation and Boltzmann transport (12 atoms, 4 bands, 804 irreducible k-points): 28 s on 4 vCPUs (Intel Xeon).", "Together these used 21 vCPU-minutes."]}}